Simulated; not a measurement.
{"formula": "Cs6HI3Cl2", "space_group": "C2/m", "property": "spin–orbit splittings at the band edges", "method": {"name": "r²SCAN with spin–orbit coupling", "program": "dft", "known_error": "In our tests on 11 semiconductors with no atom heavier than tellurium, r²SCAN's split-off energies were typically 5% under the measured ones (in Carrier and Wei, arXiv:cond-mat/0403409), while its gaps are usually too narrow, and its spin splittings have had only one test against measurement (Sakano et al., arXiv:1205.3005)."}, "notes": ["The bands, and so the gap, were made self-consistent with spin–orbit coupling, with no atom moved.", "The crystal has an inversion, which with time reversal keeps every level twofold, so no band's spins are split.", "Coordinates of k are in the reciprocal axes of the conventional cell.", "The remaining notes are on the crystal's structure and ground state.", "The gap in r²SCAN+rVV10 is typically 20 to 30% too narrow, by our tests."], "structure": {"cell": {"a": 8.808, "b": 15.23, "c": 8.85, "beta": 109.4}, "sites": [["Cs", "4i", 0.2492, 0, 0.7827], ["Cs", "8j", 0.2303, 0.1604, 0.2107], ["H", "2a", 0, 0, 0], ["I", "2d", 0, 0.5, 0.5], ["I", "4h", 0, 0.1728, 0.5], ["Cl", "4g", 0, 0.3347, 0]], "relaxed_in": "r²SCAN+rVV10", "starting_structure": "a calculated one from the Alexandria database"}, "values": {"r²SCAN_gap_without_the_coupling_eV": 3.73, "r²SCAN_gap_with_the_coupling_eV": 3.72, "valence_top_at": "zone-boundary point k = (0, 0, 0.5)", "conduction_bottom_at": "zone-boundary point k = (0.5, 0.5, −0.5)", "valence_spin_splitting_meV": 0, "valence_spin_splitting_coefficient_α_eV_Å": 0, "conduction_spin_splitting_meV": 0, "conduction_spin_splitting_coefficient_α_eV_Å": 0}, "ground_state": {"method": "r²SCAN+rVV10", "program": "dft", "energy_above_hull_meV_per_atom": 53, "magnetic_order": "none"}, "notes_on_the_results": {"notes": ["Without the coupling, neither edge is a threefold level that lies clear of the other bands, so no split-off energy is given."]}, "run_times": {"this_property": ["r²SCAN single point (12 atoms, 3×3×3 k-mesh): 7 s on 4 vCPUs (AMD EPYC).", "r²SCAN single point (12 atoms, 84 k-points): 6 s on 16 vCPUs (AMD EPYC).", "r²SCAN single point with band energies, 2 runs (12 atoms, 3×3×3 k-mesh): 7 s (bands at 52 k-points) and 7 s (bands at 37 k-points) on 16 vCPUs (AMD EPYC).", "r²SCAN single point with band energies (12 atoms, 3×3×3 k-mesh, bands at 10 k-points): 8 s on 4 vCPUs (AMD EPYC).", "r²SCAN+SOC single point with band energies (12 atoms, 3×3×3 k-mesh, with a search for the band edges over many further k-points): 10 s on 16 vCPUs (AMD EPYC).", "Together these used 9.0 vCPU-minutes."]}}